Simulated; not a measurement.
{"formula": "Na2SrPbF6", "space_group": "R3", "property": "spin–orbit splittings at the band edges", "method": {"name": "r²SCAN with spin–orbit coupling", "program": "dft", "known_error": "In our tests on 11 semiconductors with no atom heavier than tellurium, r²SCAN's split-off energies were typically 5% under the measured ones (in Carrier and Wei, arXiv:cond-mat/0403409), while its gaps are usually too narrow, and its spin splittings have had only one test against measurement (Sakano et al., arXiv:1205.3005)."}, "notes": ["The bands, and so the gap, were made self-consistent with spin–orbit coupling, with no atom moved.", "Coordinates of k are in the reciprocal axes of the conventional cell.", "The remaining notes are on the crystal's structure and ground state.", "Without spin–orbit coupling, the gap in r²SCAN of a halide of Tl or Pb is typically about 10% too narrow.", "With spin–orbit coupling a gap in r²SCAN is usually too narrow, so it needn't be nearer the real one than the gap without."], "structure": {"cell": {"a": 6.041, "c": 14.847}, "sites": [["Na", "3a", 0, 0, 0], ["Na", "3a", 0, 0, 0.5004], ["Sr", "3a", 0, 0, 0.2211], ["Pb", "3a", 0, 0, 0.7237], ["F", "9b", 0.0252, 0.7321, 0.6071], ["F", "9b", 0.029, 0.4091, 0.769]], "relaxed_in": "r²SCAN", "starting_structure": "a calculated one from the Alexandria database"}, "values": {"r²SCAN_gap_without_the_coupling_eV": 5.26, "r²SCAN_gap_with_the_coupling_eV": 4.89, "valence_top_at": "near k = (0.17, 0.17, 1.5)", "conduction_bottom_at": "near k = (0.02, 0.02, 1.5)", "valence_spin_splitting_meV": 2, "conduction_spin_splitting_meV": 19, "conduction_spin_splitting_coefficient_α_eV_Å": 0.22}, "ground_state": {"method": "r²SCAN", "program": "dft", "energy_above_hull_meV_per_atom": 58, "magnetic_order": "none"}, "notes_on_the_results": {"notes": ["Without the coupling, neither edge is a threefold level that lies clear of the other bands, so no split-off energy is given.", "Spins at the valence edge: the band's two branches lie 2.4 meV apart. The edge is a valley away from the k-points at which time reversal makes them meet, so it has no linear coefficient.", "Spins at the conduction edge: the band's two branches lie 19 meV apart. The edge lies 0.043 Å⁻¹ from the zone-boundary point k = (0, 0, 1.5), where time reversal makes them meet, and 5.7 meV lower than the band there. Near that point they part by 2αk, with a linear coefficient α of 0.22 eV Å across [0 0 1] and 0.05 along it. The spins mix Rashba's pattern with a radial one. Their component along any one axis makes up at most 49% of their squared length, with each direction of k weighted by its splitting squared. Rashba's pattern makes up 46% of the spins' squared length, with the same weights."]}, "run_times": {"this_property": ["r²SCAN+SOC single point with band energies (10 atoms, 4×4×4 k-mesh, with a search for the band edges over many further k-points): 22 s on 16 vCPUs (Intel Xeon)."]}}